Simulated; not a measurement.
{"formula": "Ba5Ga2Se8", "space_group": "Cmce", "property": "effective masses", "method": {"name": "r²SCAN+rVV10 without spin–orbit coupling or phonons, as the bare bands' conductivity masses, averaged over each edge's carriers at 300 K", "program": "The DFT code and BoltzTraP2 26.3.1", "known_error": "In our tests against HSE06 with spin–orbit coupling, r²SCAN's mean masses were 8% off for the electrons of 12 semiconductors and 13% off for the holes of nine, which were mostly too light."}, "notes": ["A carrier's mass is the harmonic mean over directions.", "The distance to the next band is the least at one k-point, among the states within 0.1 eV of the edge.", "A density-of-states mass gives the effective density of states at 300 K, and can lie under the conductivity mass where a band isn't parabolic.", "The remaining notes are on the crystal's structure and ground state.", "The gap in r²SCAN+rVV10 is typically 20 to 30% too narrow, by our tests."], "values": {"electron_mass_mₑ": 0.59, "electron_masses_by_direction_mₑ": {"along a": 0.54, "along c": 0.62, "along b": 0.63}, "electron_density_of_states_mass_mₑ": 0.53, "effective_density_of_conduction_states_at_300_K_per_cm3": 9.6e+18, "conduction_bottom_at": "Γ", "distance_to_the_next_conduction_band_eV": 0.23, "hole_mass_mₑ": 1.4, "hole_masses_by_direction_mₑ": {"along c": 0.56, "along b": 4.4, "along a": 13}, "hole_density_of_states_mass_mₑ": 2.1, "effective_density_of_valence_states_at_300_K_per_cm3": 7.5e+19, "valence_top_at": "Γ", "distance_to_the_next_valence_band_eV": 0.0}, "structure": {"cell": {"a": 23.483, "b": 12.485, "c": 12.229}, "sites": [["Ba", "8e", 0.25, 0.2451, 0.25], ["Ba", "16g", 0.0968, 0.1575, 0.5049], ["Ba", "16g", 0.1, 0.0032, 0.8445], ["Ga", "8d", 0.2499, 0, 0], ["Ga", "8f", 0, 0.1864, 0.2299], ["Se", "8f", 0, 0.0229, 0.348], ["Se", "8f", 0, 0.1465, 0.0308], ["Se", "16g", 0.0928, 0.2448, 0.7575], ["Se", "16g", 0.1866, 0.0006, 0.6521], ["Se", "16g", 0.1873, 0.1517, 0.0016]], "relaxed_in": "r²SCAN+rVV10", "starting_structure": "a calculated one from the Materials Project"}, "ground_state": {"method": "r²SCAN+rVV10", "program": "dft", "energy_above_hull_meV_per_atom": 0, "magnetic_order": "none"}, "run_times": {"this_property": ["r²SCAN+rVV10 single point with band energies, 6 runs (60 atoms, 6 k-points): from 42 s (bands at 12 k-points) to 11 min (bands at 320 k-points) on 16 vCPUs (AMD EPYC), summing to 36 min.", "BoltzTraP2, band interpolation and Boltzmann transport (60 atoms, 16 bands, 352 irreducible k-points): 4 s on 4 vCPUs (Intel Xeon).", "Together these used 9.7 vCPU-hours."]}}